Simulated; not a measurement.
{"formula": "YAl3N4", "space_group": "Cm", "property": "point defect", "of": {"defect": "O on N's site", "site": ["N", "2a", 0.5733, 0, 0.2668]}, "method": {"name": "HSE06 supercell at one k-point, with the atoms relaxed from where r²SCAN left them after a search in PBEsol, and corrected for its size, with r²SCAN's changes of energy in a larger supercell of 144 atoms", "program": "VASP 6.6.1, with our DFT code for the band gap and the permittivities, and pydefect 0.10.1 for the correction", "known_error": "Twenty donors' levels were 0.13 eV from measured ones on average, but the eight deeper than 0.1 eV were 0.3 off and the worst 1.2; those tests had no larger supercell and no relaxation in the hybrid."}, "notes": ["Only the nearest neighbours are listed, so longer bonds may be left out. An element's sites are numbered in the order in which the structure lists them.", "The remaining notes are on the crystal's structure and ground state.", "The gap in r²SCAN is typically 20 to 30% too narrow, by our tests."], "caution": "Some of these results are doubtful; see the notes after them.", "values": {"host_band_gap_eV": 3.74, "stable_charges": null, "transition_levels": [{"charges": "+1/-1", "above_valence_band_eV": null, "below_conduction_band_eV": null}]}, "structure": {"cell": {"a": 11.845, "b": 3.27, "c": 5.734, "beta": 118.32}, "sites": [["Y", "2a", 0, 0, 0], ["Al", "2a", 0.236, 0, 0.8851], ["Al", "2a", 0.4981, 0, 0.4855], ["Al", "2a", 0.7509, 0, 0.4139], ["N", "2a", 0.0531, 0, 0.6809], ["N", "2a", 0.3038, 0, 0.2897], ["N", "2a", 0.5733, 0, 0.2668], ["N", "2a", 0.7878, 0, 0.784]], "relaxed_in": "r²SCAN", "starting_structure": "an ordered model of a disordered alloy, made by putting other elements into a structure from the Materials Project or the Crystallography Open Database and relaxing it with the learned potential PET-OMat"}, "ground_state": {"method": "r²SCAN", "program": "our DFT code", "energy_above_hull_meV_per_atom": 276, "magnetic_order": "none"}, "notes_on_the_results": {"notes": ["Charges from +1 to −1 were calculated, in a supercell of 72 atoms whose images lie 9.8 Å apart. There, at one mean-value k-point, away from Γ, VASP relaxed 49 defect structures with PBEsol, and then, with r²SCAN, the best at each charge that the defect held. A relaxation stops, often at its first step in the second functional, once it is predicted to gain under 4 meV more in the first or 8 meV in the second, and that gain is counted. One that runs out of steps may have up to 50 meV left. The size correction (after Kumagai and Oba) uses a static permittivity of 9.6 to 11.5 by axis. Each of three sites of N had its own search through the charges. The numbers here are for the site N3, on which the defect costs least in r²SCAN, to within 0.05 eV, at a charge of 0. Of the four sites that N has, only three were calculated.", "VASP then relaxed the perfect cell and four of the defect's structures in HSE06, on the same lattice. The perfect cell's atoms moved by up to 0.01 Å, which gained 0.02 eV, and the defect's structures were given the same moves beforehand. The valence-band top is the perfect cell's highest level, moved by r²SCAN's step from its k-point to the true top. The gap of 3.74 eV is HSE06's by our DFT code on r²SCAN's structure, plus the 0.03 eV by which relaxing widened it at the cell's k-point.", "With r²SCAN, VASP also relaxed the states that are stable or nearly so in a larger supercell, of 144 atoms whose images lie 12.4 Å apart, and corrected them likewise. That changed their energies by −0.01 eV at +1, −0.02 eV at 0 and −0.12 eV at −1. HSE06 wasn't run in that cell, and its energies at those charges are given the same changes.", "As the Fermi level rises through the gap, the defect's charge seems to go from +1 to −1. (+1/−1) isn't settled: at a charge of 0, the study in r²SCAN, with self-interaction taken out, traps its electron, and the hybrid binds it less than that study does, and by under 0.6 eV if at all, starting from a structure from that study. Whatever that state's energy, the charges +1 and −1 cross 3.51 eV above the valence-band top and 0.23 eV below the conduction-band bottom, so the donor level is at least that deep. The charge of −1 may not be stable at all, since the state at a charge of 0 may lie lower.", "Counting from the valence-band top, the study from r²SCAN's energies, in HSE06's gap of 3.71 eV on r²SCAN's structure, has (+1/0) at 3.35 eV. That study's energy at a charge of 0 isn't plain r²SCAN's, whose self-interaction tends to spread a carrier. The trapped electron's energy is taken from its orbital, as calculated in the same structure without that carrier. Not all of that study's levels are settled.", "At a charge of +1, it has 2 Al at 1.87 to 1.90 Å and 2 Y at 2.15 Å, where N had 2 Al at 1.86 Å and 2 Y at 2.12 Å. At a charge of −1, it has 2 Al at 1.73 to 1.89 Å and 2 Y at 2.13 Å, where N had 2 Al at 1.86 Å and 2 Y at 2.12 Å, and lies 1.5 Å off the site.", "The defect's own relaxation in HSE06 gained 0.00 eV at +1 and 0.03 eV at −1. With self-interaction taken out, the study in r²SCAN traps an electron 0.36 eV from the conduction-band bottom, at a charge of 0. Methods can differ by half an eV or more on such a carrier, even on one structure.", "The levels on the other sites are only for information, and are from r²SCAN's energies in the first supercell, counted from HSE06's valence-band top. On N1 it costs 0.60 eV more in mid-gap, and has (+1/−1) unsettled at 3.64 eV. On N2 it costs 0.90 eV more in mid-gap, and has (+1/−1) unsettled at 3.44 eV. So a lower state on another site may have been missed.", "These further numbers aren't settled. A state at a charge of 0 isn't counted, since a carrier is bound less than in r²SCAN with its self-interaction taken out. If it is counted, then by HSE06's own states, at +1, 0 and −1, the metastable (+1/0) lies 0.08 eV below the conduction-band bottom.", "No starting structure put a second electron into the first one's distortion, so a state with two may lie lower than any here, which would deepen its level or add one.", "HSE06 often makes so wide a gap too narrow, by a few tenths of an eV or, in the widest, by over 2 eV, so levels may lie further from one edge or both than is given, and one just inside the true gap may be missed."]}, "run_times": {"this_property": ["Our DFT code, r²SCAN single point (8 atoms, 96 k-points): 4 s on 4 vCPUs (AMD EPYC).", "Our DFT code, HSE06 single point with band energies (8 atoms, 108 k-points, bands at 3 k-points): 39 s on 16 vCPUs (AMD EPYC).", "Our DFT code, r²SCAN single point with band energies (8 atoms, 225 k-points, bands at 4 k-points): 8 s on 4 vCPUs (AMD EPYC).", "Our DFT code, r²SCAN DFPT Γ-point phonons, permittivity and Born charges with their ground state (8 atoms, 96 k-points, further k-points of its own for the field's response): 10 s on 16 vCPUs (AMD EPYC).", "pydefect, finite-size charge corrections, 67 runs: 2 to 4 s each on 4 vCPUs, summing to 2.5 min.", "Its runs, timed or not, include those on the perfect crystal, and the semilocal search for the defect's structures."]}}